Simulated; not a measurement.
{"material": "amorphous Al₀.₈Nb₀.₂O₁.₇ on GaN", "family": "amorphous insulators on GaN and silicon carbide", "design": {"channel": "GaN", "host": "Al", "guest": "Nb", "share": 0.2, "nitrogen": 0}, "what": "one periodic stack of amorphous Al₀.₈Nb₀.₂O₁.₇ and GaN(0001), with two interfaces", "formula": "Al37Ga120Nb9H18N120O87", "method": "Quenched from the melt with the learned potential PET-MAD, and partly relaxed in r²SCAN with the channel's inner planes held. The barriers use this stack's line-up, HSE06 edges for the channel, and dielectric-dependent PBE0 edges for the vibrating glass. The channel is two mirrored halves, whose backs are capped with hydrogen and face each other across a gap.", "check_against_measurements": {"summary": "Barriers for holes were compared with 18 photoemission values from three groups, mostly of simple oxides on GaN. A change of insulator within one group's values was 0.63 eV off, against 1.03 eV for predicting no change, but among the metal oxides alone it was hardly better than predicting no change. Barriers for electrons failed the same check (1.6 eV off, no better than no change), and oxynitrides, the interface's own dipole and the other properties are unchecked.", "properties": {"barrier for holes": {"bar": "missed, with an error in a change of 0.63 eV, where 0.5 was allowed and predicting no change gives 1.03", "least_change_taken_as_resolved": "0.65 eV"}}, "failed": {"barrier for electrons": "an error in a change of 1.63 eV, against a bar of 0.50 and 1.60 for predicting no change"}}, "known_limit": "Against 12 measured cases on GaN and SiC, ten of this method's conduction edges were within about 0.8 eV, as often high as low. MgO's was about 3 eV too low, and that of an oxide of Al and Ti 1.5 eV too high. So a change in the barrier for electrons between insulators was no better than predicting none.", "caveats": ["By our own rule, a cell is partly crystallised if its cations' strongest Bragg peak is over half a perfect crystal's. Glassy ones have 0.15 to 0.4 of it, and some lie between.", "The hybrid's gaps of these glasses can miss those of real films by about 2 eV either way. Silica's is 9.9 eV against a measured 8.9 (Afanas'ev and Stesmans, 2000), and MgO's barriers on GaN are 2.3 eV for holes and 0.1 for electrons, against a measured 1.2 and 2.8 (Supardan and colleagues, 2019)."], "against_photoemission": "This very pair wasn't compared. In the check's Al₂O₃ on GaN, the insulator's conduction edge over the channel's valence edge is 0.13 eV above the median of 3 series of measurements (whose values span 0.8 eV), and the barrier for holes is within 0.1 eV of the median of 2 series of measurements (whose values span 0.8 eV). This design may miss by another amount.", "quench_ps": 13.8, "partly_crystallised": false, "strongest_bragg_peak_of_the_cations": 0.286, "barriers_ev": {"electrons": 2.89, "holes": 0.633}, "r2scan_gap_at_one_k_point_ev": 0.893, "largest_force_left_ev_angstrom": 0.107, "structure_from_learned_potential": {"lattice_angstrom": [[9.567, 5.524, 0.0], [-9.567, 5.524, 0.0], [0.0, 0.0, 47.75]], "sites_fractional": [["Ga", 0.0004, 0.5089, 0.5859], ["Ga", 0.1703, 0.8404, 0.5882], ["Ga", 0.0021, 0.0027, 0.585], ["Ga", 0.1741, 0.3391, 0.5863], ["Ga", 0.3294, 0.6668, 0.5884], ["Ga", 0.3355, 0.172, 0.5877], ["Ga", 0.503, 0.5103, 0.587], ["Ga", 0.6756, 0.8406, 0.5888], ["Ga", 0.5054, 0.0076, 0.5884], ["Ga", 0.6705, 0.3392, 0.5867], ["Ga", 0.8378, 0.6681, 0.5876], ["Ga", 0.8443, 0.1734, 0.589], ["N", 0.1715, 0.6766, 0.5737], ["N", 0.3382, 0.0054, 0.5746], ["N", 0.1695, 0.1707, 0.5735], ["N", 0.3365, 0.5061, 0.5733], ["N", 0.5027, 0.8359, 0.5769], ["N", 0.5016, 0.3403, 0.5749], ["N", 0.6729, 0.6732, 0.5743], ["N", 0.8357, 0.0058, 0.5735], ["N", 0.6746, 0.1712, 0.5753], ["N", 0.8322, 0.5037, 0.5725], ["N", 0.0034, 0.8343, 0.5737], ["N", 0.0061, 0.3412, 0.5747], ["Ga", 0.1678, 0.6685, 0.5331], ["Ga", 0.3337, 0.0002, 0.5335], ["Ga", 0.1674, 0.1673, 0.5328], ["Ga", 0.3338, 0.501, 0.5328], ["Ga", 0.5003, 0.8333, 0.5344], ["Ga", 0.5001, 0.3343, 0.5335], ["Ga", 0.6679, 0.6678, 0.5334], ["Ga", 0.8329, 0.0006, 0.533], ["Ga", 0.6681, 0.1671, 0.5337], ["Ga", 0.833, 0.5008, 0.5325], ["Ga", 0.0004, 0.8325, 0.533], ["Ga", 0.0004, 0.3339, 0.5334], ["N", 0.0, 0.5, 0.5198], ["N", 0.1667, 0.8333, 0.5198], ["N", 0.0, 0.0, 0.5198], ["N", 0.1667, 0.3333, 0.5198], ["N", 0.3333, 0.6667, 0.5198], ["N", 0.3333, 0.1667, 0.5198], ["N", 0.5, 0.5, 0.5198], ["N", 0.6667, 0.8333, 0.5198], ["N", 0.5, 0.0, 0.5198], ["N", 0.6667, 0.3333, 0.5198], ["N", 0.8333, 0.6667, 0.5198], ["N", 0.8333, 0.1667, 0.5198], ["Ga", 0.0, 0.5, 0.4788], ["Ga", 0.1667, 0.8333, 0.4788], ["Ga", 0.0, 0.0, 0.4788], ["Ga", 0.1667, 0.3333, 0.4788], ["Ga", 0.3333, 0.6667, 0.4788], ["Ga", 0.3333, 0.1667, 0.4788], ["Ga", 0.5, 0.5, 0.4788], ["Ga", 0.6667, 0.8333, 0.4788], ["Ga", 0.5, 0.0, 0.4788], ["Ga", 0.6667, 0.3333, 0.4788], ["Ga", 0.8333, 0.6667, 0.4788], ["Ga", 0.8333, 0.1667, 0.4788], ["N", 0.1667, 0.6667, 0.4654], ["N", 0.3333, 1.0, 0.4654], ["N", 0.1667, 0.1667, 0.4654], ["N", 0.3333, 0.5, 0.4654], ["N", 0.5, 0.8333, 0.4654], ["N", 0.5, 0.3333, 0.4654], ["N", 0.6667, 0.6667, 0.4654], ["N", 0.8333, 1.0, 0.4654], ["N", 0.6667, 0.1667, 0.4654], ["N", 0.8333, 0.5, 0.4654], ["N", 0.0, 0.8333, 0.4654], ["N", 1.0, 0.3333, 0.4654], ["Ga", 0.1667, 0.6667, 0.4244], ["Ga", 0.3333, 1.0, 0.4244], ["Ga", 0.1667, 0.1667, 0.4244], ["Ga", 0.3333, 0.5, 0.4244], ["Ga", 0.5, 0.8333, 0.4244], ["Ga", 0.5, 0.3333, 0.4244], ["Ga", 0.6667, 0.6667, 0.4244], ["Ga", 0.8333, 1.0, 0.4244], ["Ga", 0.6667, 0.1667, 0.4244], ["Ga", 0.8333, 0.5, 0.4244], ["Ga", 0.0, 0.8333, 0.4244], ["Ga", 1.0, 0.3333, 0.4244], ["N", 0.0, 0.5, 0.411], ["N", 0.1667, 0.8333, 0.411], ["N", 0.0, 0.0, 0.411], ["N", 0.1667, 0.3333, 0.411], ["N", 0.3333, 0.6667, 0.411], ["N", 0.3333, 0.1667, 0.411], ["N", 0.5, 0.5, 0.411], ["N", 0.6667, 0.8333, 0.411], ["N", 0.5, 0.0, 0.411], ["N", 0.6667, 0.3333, 0.411], ["N", 0.8333, 0.6667, 0.411], ["N", 0.8333, 0.1667, 0.411], ["Ga", 0.0, 0.5, 0.37], ["Ga", 0.1667, 0.8333, 0.37], ["Ga", 0.0, 0.0, 0.37], ["Ga", 0.1667, 0.3333, 0.37], ["Ga", 0.3333, 0.6667, 0.37], ["Ga", 0.3333, 0.1667, 0.37], ["Ga", 0.5, 0.5, 0.37], ["Ga", 0.6667, 0.8333, 0.37], ["Ga", 0.5, 0.0, 0.37], ["Ga", 0.6667, 0.3333, 0.37], ["Ga", 0.8333, 0.6667, 0.37], ["Ga", 0.8333, 0.1667, 0.37], ["N", 0.1667, 0.6667, 0.3566], ["N", 0.3333, 1.0, 0.3566], ["N", 0.1667, 0.1667, 0.3566], ["N", 0.3333, 0.5, 0.3566], ["N", 0.5, 0.8333, 0.3566], ["N", 0.5, 0.3333, 0.3566], ["N", 0.6667, 0.6667, 0.3566], ["N", 0.8333, 1.0, 0.3566], ["N", 0.6667, 0.1667, 0.3566], ["N", 0.8333, 0.5, 0.3566], ["N", 0.0, 0.8333, 0.3566], ["N", 1.0, 0.3333, 0.3566], ["H", 0.3333, 1.0, 0.3353], ["H", 0.1667, 0.1667, 0.3353], ["H", 0.3333, 0.5, 0.3353], ["H", 0.5, 0.8333, 0.3353], ["H", 0.6667, 0.6667, 0.3353], ["H", 0.6667, 0.1667, 0.3353], ["H", 0.8333, 0.5, 0.3353], ["H", 0.0, 0.8333, 0.3353], ["H", 1.0, 0.3333, 0.3353], ["Ga", 0.0046, 0.4987, 0.9982], ["Ga", 0.1597, 0.8255, 0.0008], ["Ga", 0.0014, 0.9984, 0.0008], ["Ga", 0.1624, 0.3278, 0.0005], ["Ga", 0.3301, 0.6652, 0.9995], ["Ga", 0.328, 0.165, 0.9998], ["Ga", 0.4982, 0.4946, 0.9985], ["Ga", 0.6664, 0.8318, 0.007], ["Ga", 0.4999, 0.9999, 0.0022], ["Ga", 0.6647, 0.3344, 0.0013], ["Ga", 0.8337, 0.6631, 0.9989], ["Ga", 0.8334, 0.1719, 0.0013], ["N", 0.1662, 0.6637, 0.0143], ["N", 0.3287, 0.9961, 0.0123], ["N", 0.1632, 0.1635, 0.0148], ["N", 0.3326, 0.4985, 0.0116], ["N", 0.4986, 0.8304, 0.014], ["N", 0.4958, 0.3303, 0.0141], ["N", 0.6651, 0.6629, 0.0127], ["N", 0.8331, 0.0014, 0.0126], ["N", 0.6649, 0.1665, 0.0148], ["N", 0.8372, 0.5, 0.0126], ["N", 0.9948, 0.8298, 0.0141], ["N", 0.0003, 0.334, 0.0144], ["Ga", 0.1659, 0.6656, 0.0545], ["Ga", 0.3319, 0.9998, 0.0541], ["Ga", 0.1667, 0.1667, 0.0549], ["Ga", 0.3333, 0.4997, 0.0536], ["Ga", 0.498, 0.8325, 0.0554], ["Ga", 0.4992, 0.3326, 0.0545], ["Ga", 0.6666, 0.6638, 0.0548], ["Ga", 0.8355, 0.0023, 0.055], ["Ga", 0.6669, 0.1674, 0.055], ["Ga", 0.835, 0.5002, 0.0538], ["Ga", 0.9993, 0.8326, 0.0545], ["Ga", 0.0008, 0.3347, 0.0546], ["N", 0.0, 0.5, 0.0678], ["N", 0.1667, 0.8333, 0.0678], ["N", 0.0, 0.0, 0.0678], ["N", 0.1667, 0.3333, 0.0678], ["N", 0.3333, 0.6667, 0.0678], ["N", 0.3333, 0.1667, 0.0678], ["N", 0.5, 0.5, 0.0678], ["N", 0.6667, 0.8333, 0.0678], ["N", 0.5, 0.0, 0.0678], ["N", 0.6667, 0.3333, 0.0678], ["N", 0.8333, 0.6667, 0.0678], ["N", 0.8333, 0.1667, 0.0678], ["Ga", 0.0, 0.5, 0.1088], ["Ga", 0.1667, 0.8333, 0.1088], ["Ga", 0.0, 0.0, 0.1088], ["Ga", 0.1667, 0.3333, 0.1088], ["Ga", 0.3333, 0.6667, 0.1088], ["Ga", 0.3333, 0.1667, 0.1088], ["Ga", 0.5, 0.5, 0.1088], ["Ga", 0.6667, 0.8333, 0.1088], ["Ga", 0.5, 0.0, 0.1088], ["Ga", 0.6667, 0.3333, 0.1088], ["Ga", 0.8333, 0.6667, 0.1088], ["Ga", 0.8333, 0.1667, 0.1088], ["N", 0.1667, 0.6667, 0.1222], ["N", 0.3333, 1.0, 0.1222], ["N", 0.1667, 0.1667, 0.1222], ["N", 0.3333, 0.5, 0.1222], ["N", 0.5, 0.8333, 0.1222], ["N", 0.5, 0.3333, 0.1222], ["N", 0.6667, 0.6667, 0.1222], ["N", 0.8333, 1.0, 0.1222], ["N", 0.6667, 0.1667, 0.1222], ["N", 0.8333, 0.5, 0.1222], ["N", 0.0, 0.8333, 0.1222], ["N", 1.0, 0.3333, 0.1222], ["Ga", 0.1667, 0.6667, 0.1632], ["Ga", 0.3333, 1.0, 0.1632], ["Ga", 0.1667, 0.1667, 0.1632], ["Ga", 0.3333, 0.5, 0.1632], ["Ga", 0.5, 0.8333, 0.1632], ["Ga", 0.5, 0.3333, 0.1632], ["Ga", 0.6667, 0.6667, 0.1632], ["Ga", 0.8333, 1.0, 0.1632], ["Ga", 0.6667, 0.1667, 0.1632], ["Ga", 0.8333, 0.5, 0.1632], ["Ga", 0.0, 0.8333, 0.1632], ["Ga", 1.0, 0.3333, 0.1632], ["N", 0.0, 0.5, 0.1766], ["N", 0.1667, 0.8333, 0.1766], ["N", 0.0, 0.0, 0.1766], ["N", 0.1667, 0.3333, 0.1766], ["N", 0.3333, 0.6667, 0.1766], ["N", 0.3333, 0.1667, 0.1766], ["N", 0.5, 0.5, 0.1766], ["N", 0.6667, 0.8333, 0.1766], ["N", 0.5, 0.0, 0.1766], ["N", 0.6667, 0.3333, 0.1766], ["N", 0.8333, 0.6667, 0.1766], ["N", 0.8333, 0.1667, 0.1766], ["Ga", 0.0, 0.5, 0.2176], ["Ga", 0.1667, 0.8333, 0.2176], ["Ga", 0.0, 0.0, 0.2176], ["Ga", 0.1667, 0.3333, 0.2176], ["Ga", 0.3333, 0.6667, 0.2176], ["Ga", 0.3333, 0.1667, 0.2176], ["Ga", 0.5, 0.5, 0.2176], ["Ga", 0.6667, 0.8333, 0.2176], ["Ga", 0.5, 0.0, 0.2176], ["Ga", 0.6667, 0.3333, 0.2176], ["Ga", 0.8333, 0.6667, 0.2176], ["Ga", 0.8333, 0.1667, 0.2176], ["N", 0.1667, 0.6667, 0.231], ["N", 0.3333, 1.0, 0.231], ["N", 0.1667, 0.1667, 0.231], ["N", 0.3333, 0.5, 0.231], ["N", 0.5, 0.8333, 0.231], ["N", 0.5, 0.3333, 0.231], ["N", 0.6667, 0.6667, 0.231], ["N", 0.8333, 1.0, 0.231], ["N", 0.6667, 0.1667, 0.231], ["N", 0.8333, 0.5, 0.231], ["N", 0.0, 0.8333, 0.231], ["N", 1.0, 0.3333, 0.231], ["H", 0.3333, 1.0, 0.2523], ["H", 0.1667, 0.1667, 0.2523], ["H", 0.3333, 0.5, 0.2523], ["H", 0.5, 0.8333, 0.2523], ["H", 0.6667, 0.6667, 0.2523], ["H", 0.6667, 0.1667, 0.2523], ["H", 0.8333, 0.5, 0.2523], ["H", 0.0, 0.8333, 0.2523], ["H", 1.0, 0.3333, 0.2523], ["Al", 0.6772, 0.6853, 0.6403], ["Al", 0.3324, 0.0092, 0.6455], ["Al", 0.6876, 0.385, 0.8416], ["O", 0.6056, 0.7323, 0.8634], ["O", 0.464, 0.4439, 0.7662], ["O", 0.8896, 0.1695, 0.6272], ["O", 0.1584, 0.5726, 0.716], ["O", 0.6152, 0.3057, 0.7684], ["O", 0.811, 0.6036, 0.7739], ["O", 0.6337, 0.1584, 0.9161], ["O", 0.8312, 0.2097, 0.9635], ["O", 0.7129, 0.8526, 0.6277], ["O", 0.9191, 0.2716, 0.7112], ["Al", 0.9863, 0.82, 0.9467], ["Al", 0.9746, 0.4535, 0.706], ["Al", 0.1617, 0.0722, 0.7628], ["Al", 0.1767, 0.8397, 0.9008], ["O", 0.0624, 0.1607, 0.6634], ["O", 0.9346, 0.8891, 0.6712], ["O", 0.4985, 0.2943, 0.8202], ["Nb", 0.5601, 0.6904, 0.9007], ["O", 0.5082, 0.5697, 0.6245], ["Al", 0.9753, 0.2059, 0.7414], ["O", 0.0117, 0.9804, 0.9624], ["Al", 0.5585, 0.1768, 0.7963], ["O", 0.9664, 0.3628, 0.9101], ["O", 0.4372, 0.1301, 0.7276], ["O", 0.352, 0.3937, 0.6681], ["Al", 0.3048, 0.1317, 0.7075], ["O", 0.3369, 0.6301, 0.7667], ["O", 0.5338, 0.3621, 0.9175], ["O", 0.2979, 0.1784, 0.9624], ["O", 0.7047, 0.2576, 0.8206], ["O", 0.3355, 0.1892, 0.7746], ["Al", 0.9929, 0.3126, 0.944], ["Al", 0.4869, 0.0107, 0.7375], ["Nb", 0.7087, 0.3525, 0.6627], ["O", 0.9384, 0.7785, 0.7245], ["O", 0.7033, 0.5464, 0.8438], ["O", 0.6403, 0.6205, 0.6743], ["O", 0.0639, 0.8899, 0.915], ["Al", 0.3489, 0.524, 0.6455], ["O", 0.3289, 0.709, 0.9623], ["O", 0.1202, 0.3128, 0.8731], ["O", 0.3658, 0.842, 0.726], ["O", 0.0795, 0.4367, 0.6645], ["Al", 0.5858, 0.012, 0.6584], ["O", 0.101, 0.7699, 0.9643], ["O", 0.6505, 0.0311, 0.7267], ["O", 0.4112, 0.9287, 0.6721], ["O", 0.5207, 0.5938, 0.8054], ["Al", 0.748, 0.4553, 0.7514], ["Al", 0.044, 0.2893, 0.6462], ["O", 0.6411, 0.8371, 0.7688], ["O", 0.2149, 0.3143, 0.8068], ["O", 0.9004, 0.0415, 0.7182], ["O", 0.3614, 0.3051, 0.7181], ["O", 0.2722, 0.086, 0.6726], ["O", 0.9866, 0.5455, 0.6218], ["O", 0.1536, 0.7122, 0.6712], ["O", 0.8286, 0.1494, 0.8657], ["O", 0.1194, 0.6824, 0.7671], ["Al", 0.4692, 0.2952, 0.7475], ["O", 0.0803, 0.3834, 0.7595], ["O", 0.1674, 0.8696, 0.6285], ["O", 0.9051, 0.4953, 0.736], ["O", 0.6842, 0.6508, 0.9165], ["O", 0.5126, 0.6141, 0.7255], ["O", 0.6805, 0.1785, 0.6751], ["Al", 0.6376, 0.3014, 0.9019], ["Al", 0.044, 0.2735, 0.7902], ["Nb", 0.5136, 0.4828, 0.6988], ["O", 0.6229, 0.4457, 0.7262], ["O", 0.9803, 0.1529, 0.9227], ["Al", 0.1172, 0.5862, 0.6448], ["O", 0.8268, 0.6647, 0.9597], ["Nb", 0.3037, 0.7365, 0.6931], ["O", 0.1212, 0.2864, 0.9633], ["O", 0.514, 0.4783, 0.9606], ["O", 0.8364, 0.6923, 0.6273], ["O", 0.3885, 0.5236, 0.9006], ["O", 0.0681, 0.9027, 0.7769], ["O", 0.8502, 0.4144, 0.8619], ["O", 0.6845, 0.3551, 0.6245], ["O", 0.3904, 0.6508, 0.675], ["O", 0.995, 0.9828, 0.6229], ["O", 0.5543, 0.3453, 0.6766], ["Al", 0.4449, 0.864, 0.9413], ["O", 0.0715, 0.1599, 0.7657], ["O", 0.536, 0.0102, 0.9642], ["Al", 0.9519, 0.2146, 0.8908], ["Nb", 0.3954, 0.3719, 0.803], ["O", 0.4986, 0.0283, 0.6272], ["Al", 0.9307, 0.4882, 0.895], ["Al", 0.7859, 0.0969, 0.7015], ["O", 0.8719, 0.4786, 0.6799], ["Al", 0.2457, 0.2182, 0.6526], ["O", 0.852, 0.1548, 0.7702], ["Al", 0.4013, 0.3222, 0.9407], ["Al", 0.1154, 0.1425, 0.9414], ["Al", 0.9971, 0.8421, 0.6407], ["Al", 0.5858, 0.6018, 0.8398], ["O", 0.5479, 0.0388, 0.7733], ["O", 0.4179, 0.0422, 0.8197], ["O", 0.7349, 0.9945, 0.67], ["O", 0.0513, 0.4956, 0.9601], ["Al", 0.8804, 0.0059, 0.6477], ["O", 0.204, 0.3467, 0.6256], ["O", 0.2742, 0.1785, 0.8595], ["Nb", 0.3923, 0.1035, 0.8528], ["O", 0.6579, 0.3281, 0.9633], ["O", 0.0771, 0.6483, 0.9072], ["Nb", 0.5074, 0.6488, 0.7648], ["Nb", 0.2912, 0.3423, 0.878], ["Al", 0.1617, 0.5622, 0.7537], ["Al", 0.6669, 0.1804, 0.9506], ["O", 0.286, 0.9416, 0.8734], ["O", 0.7844, 0.4649, 0.9138], ["Al", 0.974, 0.9359, 0.708], ["O", 0.1459, 0.0354, 0.725], ["O", 0.2572, 0.2558, 0.9168], ["Al", 0.1615, 0.6711, 0.9434], ["O", 0.2961, 0.8389, 0.925], ["O", 0.5574, 0.8284, 0.9228], ["O", 0.4148, 0.4514, 0.8481], ["O", 0.5669, 0.2511, 0.8682], ["O", 0.3267, 0.16, 0.626], ["Al", 0.6917, 0.0144, 0.7634], ["Nb", 0.9841, 0.7302, 0.7588], ["Al", 0.6846, 0.5134, 0.9376], ["O", 0.2768, 0.6192, 0.626], ["O", 0.9877, 0.32, 0.8189], ["Al", 0.8501, 0.2704, 0.8402]]}, "structure_after_r2scan": {"lattice_angstrom": [[9.567, 5.524, 0.0], [-9.567, 5.524, 0.0], [0.0, 0.0, 47.75]], "sites_fractional": [["Ga", 0.0003, 0.5073, 0.5859], ["Ga", 0.1689, 0.838, 0.5881], ["Ga", 0.001, 1.0, 0.5852], ["Ga", 0.1748, 0.3364, 0.5855], ["Ga", 0.3308, 0.6666, 0.5877], ["Ga", 0.335, 0.1693, 0.5878], ["Ga", 0.5005, 0.5085, 0.5879], ["Ga", 0.6743, 0.8386, 0.5889], ["Ga", 0.5045, 0.0052, 0.5884], ["Ga", 0.6703, 0.3364, 0.5869], ["Ga", 0.835, 0.6658, 0.5879], ["Ga", 0.8434, 0.1715, 0.5888], ["N", 0.1708, 0.675, 0.5734], ["N", 0.3374, 0.0031, 0.5745], ["N", 0.1687, 0.1669, 0.5732], ["N", 0.3362, 0.5047, 0.5729], ["N", 0.5033, 0.8353, 0.5763], ["N", 0.5017, 0.339, 0.5753], ["N", 0.6708, 0.6709, 0.5744], ["N", 0.8353, 0.004, 0.5736], ["N", 0.6736, 0.1688, 0.575], ["N", 0.8315, 0.5022, 0.5727], ["N", 0.0015, 0.8315, 0.5738], ["N", 0.0061, 0.3395, 0.5746], ["Ga", 0.1677, 0.6685, 0.5332], ["Ga", 0.3336, 1.0, 0.5336], ["Ga", 0.1672, 0.1666, 0.5328], ["Ga", 0.3341, 0.5011, 0.5328], ["Ga", 0.5006, 0.8335, 0.5344], ["Ga", 0.5002, 0.3345, 0.5339], ["Ga", 0.6675, 0.6674, 0.5337], ["Ga", 0.8328, 0.0004, 0.5332], ["Ga", 0.6679, 0.1666, 0.5338], ["Ga", 0.8328, 0.5008, 0.5327], ["Ga", 0.0002, 0.832, 0.5332], ["Ga", 0.0004, 0.3339, 0.5335], ["N", 0.0, 0.5, 0.5198], ["N", 0.1667, 0.8333, 0.5198], ["N", 0.0, 0.0, 0.5198], ["N", 0.1667, 0.3333, 0.5198], ["N", 0.3333, 0.6667, 0.5198], ["N", 0.3333, 0.1667, 0.5198], ["N", 0.5, 0.5, 0.5198], ["N", 0.6667, 0.8333, 0.5198], ["N", 0.5, 0.0, 0.5198], ["N", 0.6667, 0.3333, 0.5198], ["N", 0.8333, 0.6667, 0.5198], ["N", 0.8333, 0.1667, 0.5198], ["Ga", 0.0, 0.5, 0.4788], ["Ga", 0.1667, 0.8333, 0.4788], ["Ga", 0.0, 0.0, 0.4788], ["Ga", 0.1667, 0.3333, 0.4788], ["Ga", 0.3333, 0.6667, 0.4788], ["Ga", 0.3333, 0.1667, 0.4788], ["Ga", 0.5, 0.5, 0.4788], ["Ga", 0.6667, 0.8333, 0.4788], ["Ga", 0.5, 0.0, 0.4788], ["Ga", 0.6667, 0.3333, 0.4788], ["Ga", 0.8333, 0.6667, 0.4788], ["Ga", 0.8333, 0.1667, 0.4788], ["N", 0.1667, 0.6667, 0.4654], ["N", 0.3333, 1.0, 0.4654], ["N", 0.1667, 0.1667, 0.4654], ["N", 0.3333, 0.5, 0.4654], ["N", 0.5, 0.8333, 0.4654], ["N", 0.5, 0.3333, 0.4654], ["N", 0.6667, 0.6667, 0.4654], ["N", 0.8333, 1.0, 0.4654], ["N", 0.6667, 0.1667, 0.4654], ["N", 0.8333, 0.5, 0.4654], ["N", 0.0, 0.8333, 0.4654], ["N", 1.0, 0.3333, 0.4654], ["Ga", 0.1667, 0.6667, 0.4244], ["Ga", 0.3333, 1.0, 0.4244], ["Ga", 0.1667, 0.1667, 0.4244], ["Ga", 0.3333, 0.5, 0.4244], ["Ga", 0.5, 0.8333, 0.4244], ["Ga", 0.5, 0.3333, 0.4244], ["Ga", 0.6667, 0.6667, 0.4244], ["Ga", 0.8333, 1.0, 0.4244], ["Ga", 0.6667, 0.1667, 0.4244], ["Ga", 0.8333, 0.5, 0.4244], ["Ga", 0.0, 0.8333, 0.4244], ["Ga", 1.0, 0.3333, 0.4244], ["N", 0.0, 0.5, 0.411], ["N", 0.1667, 0.8333, 0.411], ["N", 0.0, 0.0, 0.411], ["N", 0.1667, 0.3333, 0.411], ["N", 0.3333, 0.6667, 0.411], ["N", 0.3333, 0.1667, 0.411], ["N", 0.5, 0.5, 0.411], ["N", 0.6667, 0.8333, 0.411], ["N", 0.5, 0.0, 0.411], ["N", 0.6667, 0.3333, 0.411], ["N", 0.8333, 0.6667, 0.411], ["N", 0.8333, 0.1667, 0.411], ["Ga", 0.0, 0.5, 0.37], ["Ga", 0.1667, 0.8333, 0.37], ["Ga", 0.0, 0.0, 0.37], ["Ga", 0.1667, 0.3333, 0.37], ["Ga", 0.3333, 0.6667, 0.37], ["Ga", 0.3333, 0.1667, 0.37], ["Ga", 0.5, 0.5, 0.37], ["Ga", 0.6667, 0.8333, 0.37], ["Ga", 0.5, 0.0, 0.37], ["Ga", 0.6667, 0.3333, 0.37], ["Ga", 0.8333, 0.6667, 0.37], ["Ga", 0.8333, 0.1667, 0.37], ["N", 0.1667, 0.6667, 0.3566], ["N", 0.3333, 1.0, 0.3566], ["N", 0.1667, 0.1667, 0.3566], ["N", 0.3333, 0.5, 0.3566], ["N", 0.5, 0.8333, 0.3566], ["N", 0.5, 0.3333, 0.3566], ["N", 0.6667, 0.6667, 0.3566], ["N", 0.8333, 1.0, 0.3566], ["N", 0.6667, 0.1667, 0.3566], ["N", 0.8333, 0.5, 0.3566], ["N", 0.0, 0.8333, 0.3566], ["N", 1.0, 0.3333, 0.3566], ["H", 0.3333, 1.0, 0.3353], ["H", 0.1667, 0.1667, 0.3353], ["H", 0.3333, 0.5, 0.3353], ["H", 0.5, 0.8333, 0.3353], ["H", 0.6667, 0.6667, 0.3353], ["H", 0.6667, 0.1667, 0.3353], ["H", 0.8333, 0.5, 0.3353], ["H", 0.0, 0.8333, 0.3353], ["H", 1.0, 0.3333, 0.3353], ["Ga", 0.0035, 0.4977, 0.9978], ["Ga", 0.1581, 0.8241, 0.0005], ["Ga", 0.0013, 0.9977, 0.0004], ["Ga", 0.1613, 0.3268, 0.0002], ["Ga", 0.3287, 0.6642, 0.9991], ["Ga", 0.3282, 0.165, 0.9996], ["Ga", 0.4976, 0.4936, 0.998], ["Ga", 0.6656, 0.8311, 0.0065], ["Ga", 0.4989, 0.9986, 0.0017], ["Ga", 0.663, 0.332, 0.001], ["Ga", 0.8321, 0.6619, 0.9985], ["Ga", 0.8325, 0.1711, 0.0011], ["N", 0.165, 0.6627, 0.0141], ["N", 0.328, 0.9952, 0.0121], ["N", 0.1628, 0.163, 0.0147], ["N", 0.332, 0.4977, 0.0114], ["N", 0.4976, 0.8293, 0.0139], ["N", 0.4955, 0.3301, 0.0141], ["N", 0.6642, 0.6622, 0.0126], ["N", 0.8329, 0.0008, 0.0125], ["N", 0.664, 0.1645, 0.0148], ["N", 0.8358, 0.4988, 0.0123], ["N", 0.9938, 0.8288, 0.014], ["N", 0.9995, 0.3333, 0.0143], ["Ga", 0.1657, 0.6655, 0.0543], ["Ga", 0.3318, 0.9997, 0.0538], ["Ga", 0.1667, 0.1667, 0.0547], ["Ga", 0.3332, 0.4995, 0.0533], ["Ga", 0.4978, 0.8325, 0.0552], ["Ga", 0.4991, 0.3326, 0.0543], ["Ga", 0.6665, 0.6637, 0.0545], ["Ga", 0.8354, 0.0022, 0.0548], ["Ga", 0.6666, 0.1672, 0.0549], ["Ga", 0.8349, 0.5001, 0.0535], ["Ga", 0.9991, 0.8324, 0.0544], ["Ga", 0.0007, 0.3347, 0.0544], ["N", 0.0, 0.5, 0.0678], ["N", 0.1667, 0.8333, 0.0678], ["N", 0.0, 0.0, 0.0678], ["N", 0.1667, 0.3333, 0.0678], ["N", 0.3333, 0.6667, 0.0678], ["N", 0.3333, 0.1667, 0.0678], ["N", 0.5, 0.5, 0.0678], ["N", 0.6667, 0.8333, 0.0678], ["N", 0.5, 0.0, 0.0678], ["N", 0.6667, 0.3333, 0.0678], ["N", 0.8333, 0.6667, 0.0678], ["N", 0.8333, 0.1667, 0.0678], ["Ga", 0.0, 0.5, 0.1088], ["Ga", 0.1667, 0.8333, 0.1088], ["Ga", 0.0, 0.0, 0.1088], ["Ga", 0.1667, 0.3333, 0.1088], ["Ga", 0.3333, 0.6667, 0.1088], ["Ga", 0.3333, 0.1667, 0.1088], ["Ga", 0.5, 0.5, 0.1088], ["Ga", 0.6667, 0.8333, 0.1088], ["Ga", 0.5, 0.0, 0.1088], ["Ga", 0.6667, 0.3333, 0.1088], ["Ga", 0.8333, 0.6667, 0.1088], ["Ga", 0.8333, 0.1667, 0.1088], ["N", 0.1667, 0.6667, 0.1222], ["N", 0.3333, 1.0, 0.1222], ["N", 0.1667, 0.1667, 0.1222], ["N", 0.3333, 0.5, 0.1222], ["N", 0.5, 0.8333, 0.1222], ["N", 0.5, 0.3333, 0.1222], ["N", 0.6667, 0.6667, 0.1222], ["N", 0.8333, 1.0, 0.1222], ["N", 0.6667, 0.1667, 0.1222], ["N", 0.8333, 0.5, 0.1222], ["N", 0.0, 0.8333, 0.1222], ["N", 1.0, 0.3333, 0.1222], ["Ga", 0.1667, 0.6667, 0.1632], ["Ga", 0.3333, 1.0, 0.1632], ["Ga", 0.1667, 0.1667, 0.1632], ["Ga", 0.3333, 0.5, 0.1632], ["Ga", 0.5, 0.8333, 0.1632], ["Ga", 0.5, 0.3333, 0.1632], ["Ga", 0.6667, 0.6667, 0.1632], ["Ga", 0.8333, 1.0, 0.1632], ["Ga", 0.6667, 0.1667, 0.1632], ["Ga", 0.8333, 0.5, 0.1632], ["Ga", 0.0, 0.8333, 0.1632], ["Ga", 1.0, 0.3333, 0.1632], ["N", 0.0, 0.5, 0.1766], ["N", 0.1667, 0.8333, 0.1766], ["N", 0.0, 0.0, 0.1766], ["N", 0.1667, 0.3333, 0.1766], ["N", 0.3333, 0.6667, 0.1766], ["N", 0.3333, 0.1667, 0.1766], ["N", 0.5, 0.5, 0.1766], ["N", 0.6667, 0.8333, 0.1766], ["N", 0.5, 0.0, 0.1766], ["N", 0.6667, 0.3333, 0.1766], ["N", 0.8333, 0.6667, 0.1766], ["N", 0.8333, 0.1667, 0.1766], ["Ga", 0.0, 0.5, 0.2176], ["Ga", 0.1667, 0.8333, 0.2176], ["Ga", 0.0, 0.0, 0.2176], ["Ga", 0.1667, 0.3333, 0.2176], ["Ga", 0.3333, 0.6667, 0.2176], ["Ga", 0.3333, 0.1667, 0.2176], ["Ga", 0.5, 0.5, 0.2176], ["Ga", 0.6667, 0.8333, 0.2176], ["Ga", 0.5, 0.0, 0.2176], ["Ga", 0.6667, 0.3333, 0.2176], ["Ga", 0.8333, 0.6667, 0.2176], ["Ga", 0.8333, 0.1667, 0.2176], ["N", 0.1667, 0.6667, 0.231], ["N", 0.3333, 1.0, 0.231], ["N", 0.1667, 0.1667, 0.231], ["N", 0.3333, 0.5, 0.231], ["N", 0.5, 0.8333, 0.231], ["N", 0.5, 0.3333, 0.231], ["N", 0.6667, 0.6667, 0.231], ["N", 0.8333, 1.0, 0.231], ["N", 0.6667, 0.1667, 0.231], ["N", 0.8333, 0.5, 0.231], ["N", 0.0, 0.8333, 0.231], ["N", 1.0, 0.3333, 0.231], ["H", 0.3333, 1.0, 0.2523], ["H", 0.1667, 0.1667, 0.2523], ["H", 0.3333, 0.5, 0.2523], ["H", 0.5, 0.8333, 0.2523], ["H", 0.6667, 0.6667, 0.2523], ["H", 0.6667, 0.1667, 0.2523], ["H", 0.8333, 0.5, 0.2523], ["H", 0.0, 0.8333, 0.2523], ["H", 1.0, 0.3333, 0.2523], ["Al", 0.6679, 0.6808, 0.6409], ["Al", 0.3288, 0.0011, 0.6459], ["Al", 0.6742, 0.3742, 0.8416], ["O", 0.5961, 0.7254, 0.8621], ["O", 0.4455, 0.4324, 0.766], ["O", 0.8914, 0.1685, 0.6268], ["O", 0.1451, 0.5653, 0.7169], ["O", 0.6019, 0.2991, 0.7693], ["O", 0.7924, 0.6015, 0.7749], ["O", 0.636, 0.1589, 0.9156], ["O", 0.8292, 0.2065, 0.9633], ["O", 0.7085, 0.849, 0.6276], ["O", 0.9119, 0.2662, 0.7116], ["Al", 0.9827, 0.8181, 0.9463], ["Al", 0.9596, 0.4465, 0.7105], ["Al", 0.1511, 0.0645, 0.7628], ["Al", 0.1717, 0.8349, 0.9004], ["O", 0.0623, 0.1564, 0.6627], ["O", 0.9316, 0.8843, 0.6715], ["O", 0.4879, 0.2807, 0.8205], ["Nb", 0.5546, 0.6869, 0.8994], ["O", 0.5005, 0.5647, 0.6251], ["Al", 0.9694, 0.2002, 0.7412], ["O", 0.0115, 0.9799, 0.9621], ["Al", 0.5517, 0.1697, 0.7966], ["O", 0.9642, 0.3605, 0.9099], ["O", 0.4302, 0.1233, 0.7277], ["O", 0.3502, 0.3888, 0.668], ["Al", 0.2965, 0.122, 0.7077], ["O", 0.3306, 0.6266, 0.7674], ["O", 0.5335, 0.362, 0.9168], ["O", 0.298, 0.1778, 0.9625], ["O", 0.6981, 0.2514, 0.8208], ["O", 0.325, 0.1799, 0.7748], ["Al", 0.9904, 0.3099, 0.9437], ["Al", 0.4809, 0.0048, 0.7376], ["Nb", 0.7116, 0.346, 0.6628], ["O", 0.928, 0.7703, 0.7254], ["O", 0.6938, 0.5369, 0.8437], ["O", 0.6331, 0.6229, 0.6753], ["O", 0.0572, 0.8828, 0.9144], ["Al", 0.3292, 0.5159, 0.647], ["O", 0.3252, 0.7063, 0.962], ["O", 0.1171, 0.3088, 0.8729], ["O", 0.3579, 0.8362, 0.7267], ["O", 0.1232, 0.4468, 0.6599], ["Al", 0.579, 0.0032, 0.6588], ["O", 0.0961, 0.7665, 0.9642], ["O", 0.6437, 0.0233, 0.7267], ["O", 0.4048, 0.9213, 0.6723], ["O", 0.5121, 0.582, 0.805], ["Al", 0.7305, 0.4519, 0.7531], ["Al", 0.0496, 0.2852, 0.6445], ["O", 0.6344, 0.8294, 0.7686], ["O", 0.2042, 0.3055, 0.807], ["O", 0.8954, 0.0367, 0.7179], ["O", 0.3534, 0.296, 0.7172], ["O", 0.2711, 0.0816, 0.6725], ["O", 0.9875, 0.5432, 0.6219], ["O", 0.1489, 0.7085, 0.6712], ["O", 0.8272, 0.1472, 0.8653], ["O", 0.1068, 0.6765, 0.7674], ["Al", 0.4575, 0.2876, 0.7474], ["O", 0.0704, 0.3801, 0.7594], ["O", 0.1628, 0.8642, 0.6283], ["O", 0.8855, 0.4896, 0.7378], ["O", 0.6837, 0.653, 0.9152], ["O", 0.5008, 0.6066, 0.7259], ["O", 0.6699, 0.169, 0.6762], ["Al", 0.6382, 0.3013, 0.9015], ["Al", 0.0346, 0.2688, 0.7899], ["Nb", 0.5054, 0.4789, 0.6986], ["O", 0.6098, 0.4384, 0.7269], ["O", 0.9789, 0.1516, 0.9225], ["Al", 0.123, 0.5903, 0.644], ["O", 0.8223, 0.6648, 0.9594], ["Nb", 0.2941, 0.7286, 0.6941], ["O", 0.1198, 0.2857, 0.963], ["O", 0.5136, 0.4771, 0.9601], ["O", 0.8288, 0.6863, 0.6276], ["O", 0.3884, 0.5168, 0.9001], ["O", 0.0539, 0.8978, 0.7776], ["O", 0.8391, 0.4061, 0.8628], ["O", 0.6902, 0.3387, 0.6246], ["O", 0.3849, 0.648, 0.6762], ["O", 0.9889, 0.9745, 0.6228], ["O", 0.5656, 0.3569, 0.6757], ["Al", 0.44, 0.8605, 0.9407], ["O", 0.0685, 0.1592, 0.7649], ["O", 0.5342, 0.0058, 0.9637], ["Al", 0.9495, 0.2125, 0.8905], ["Nb", 0.3835, 0.3596, 0.803], ["O", 0.4946, 0.0189, 0.6272], ["Al", 0.9272, 0.4849, 0.8951], ["Al", 0.7793, 0.0909, 0.7017], ["O", 0.8828, 0.4635, 0.6792], ["Al", 0.2473, 0.2138, 0.6522], ["O", 0.8459, 0.1474, 0.7702], ["Al", 0.4013, 0.3194, 0.9402], ["Al", 0.1143, 0.1424, 0.9412], ["Al", 0.9917, 0.835, 0.6411], ["Al", 0.5774, 0.5927, 0.8392], ["O", 0.5434, 0.034, 0.7733], ["O", 0.4122, 0.0306, 0.8196], ["O", 0.7332, 0.9922, 0.6697], ["O", 0.048, 0.4932, 0.9598], ["Al", 0.8792, 0.0022, 0.6481], ["O", 0.2079, 0.336, 0.6239], ["O", 0.2654, 0.1692, 0.859], ["Nb", 0.3859, 0.0946, 0.8521], ["O", 0.6496, 0.3177, 0.9634], ["O", 0.0758, 0.6439, 0.9069], ["Nb", 0.4995, 0.6413, 0.7651], ["Nb", 0.2864, 0.3331, 0.8775], ["Al", 0.1569, 0.5603, 0.7549], ["Al", 0.6645, 0.1759, 0.9502], ["O", 0.2805, 0.9333, 0.8729], ["O", 0.7836, 0.4652, 0.9143], ["Al", 0.9657, 0.9273, 0.7085], ["O", 0.1381, 0.0252, 0.7251], ["O", 0.2558, 0.2497, 0.9167], ["Al", 0.1577, 0.6687, 0.9431], ["O", 0.2909, 0.839, 0.9253], ["O", 0.5482, 0.8244, 0.9212], ["O", 0.4075, 0.442, 0.8475], ["O", 0.557, 0.2436, 0.8686], ["O", 0.3262, 0.1528, 0.6259], ["Al", 0.6855, 0.0069, 0.7635], ["Nb", 0.9698, 0.7236, 0.7603], ["Al", 0.6819, 0.5173, 0.9362], ["O", 0.2833, 0.6281, 0.625], ["O", 0.9813, 0.3217, 0.8182], ["Al", 0.8455, 0.2681, 0.8401]]}, "definitions": "The barrier for holes is the channel's valence edge less the insulator's, and that for electrons is the insulator's conduction edge less the channel's. By our own rule, the glass's valence edge passes over one filled level for every 20 anions, which in oxides usually puts it 0.2 to 0.7 eV under the highest, and with nitrogen can put it further. Its conduction edge passes over up to as many empty levels that are spread over fewer than ten atoms.", "run_times": ["r²SCAN and HSE06 on the channel's crystal (4 atoms): 11 s on 16 vCPUs (Intel Xeon).", "melt, quench and vibrations of the glass with PET-MAD, 6 runs (119 atoms): 934 to 1,156 s each on 4 vCPUs (Intel Xeon).", "r²SCAN relaxation of the glass in the DFT code, 6 runs (119 atoms): 106 to 622 s each on 16 vCPUs (AMD EPYC, Intel Xeon).", "levels of the glass in the DFT code, once with HSE06 and twice with dielectric-dependent PBE0, 6 runs (119 atoms): 239 to 442 s each on 16 vCPUs (AMD EPYC, Intel Xeon).", "melt and quench of the insulator on the channel with PET-MAD, 10 runs (301 atoms): 897 to 3,770 s each on 16 vCPUs (AMD EPYC, Intel Xeon).", "r²SCAN relaxation of the stack in the DFT code, 10 runs (391 atoms): 380 to 1,003 s each on 16 vCPUs (AMD EPYC, Intel Xeon)."]}